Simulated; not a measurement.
{"formula": "CrF3", "space_group": "Pnma", "property": "orbital make-up of the electronic states", "method": {"name": "r²SCAN+U (U = 1 eV on Cr), with Löwdin's projections of the states", "program": "our DFT code", "known_error": "In our tests on eleven compounds of Cr to Ni, VASP's U, which acts on other orbitals than our DFT code's, gave the d states 1 to 9 points more of the valence edge, in one made the lowest empty state another band's, and moved the d states' centre up by up to 0.4 eV and the anion's p down by up to 0.6 in the five where those were compared, while another choice of orbitals often changes a share by 10 to 60% of itself."}, "notes": ["Our DFT code projects the states on free atoms' orbitals, made orthogonal by Löwdin's method, and our own script averages over energy, so counts and shares are approximate.", "A shell's centre is the mean energy of the middle 80% of its filled states, over all its element's atoms, and its marks are the means around their 10% and 90% points. Its count includes its share of the bonds, so a formally empty shell has one too.", "What a shell has below the lowest energy that is counted, as in the 2s bands of N, O and F, is left out, so its count can be short.", "Energies are from the valence-band top, and states are counted down to −12 eV. A shell may have gaps between its marks, so its centre is a mean and needn't be a level. Weight in a distant band can pull a mark far out, and the centre too.", "The U lowers the filled states of the shell that it acts on and raises the empty ones, so these figures depend on its size.", "The shares of the highest filled and the lowest empty state are means over any states that are degenerate with them. Those within 0.3 eV can differ, since a flatter band nearby can outweigh that state.", "The rest of the states lies in shells that aren't named, such as most elements' outer s, or in no orbital, as between the atoms. Most metals' empty p shells aren't projected on, so their neighbours' counts and shares take in part of that weight.", "The remaining notes are on the crystal's structure and ground state.", "In our tests on five chlorides and bromides, the gap in r²SCAN with a U was up to 1.5 eV too narrow. We have tested no fluoride, whose gap may be several eV too narrow.", "r²SCAN+U can choose the wrong magnetic order, or give one to a crystal that really has none."], "structure": {"cell": {"a": 5.26, "b": 7.278, "c": 4.994}, "sites": [["Cr", "4a", 0, 0, 0], ["F", "4c", 0.0267, 0.25, 0.1164], ["F", "8d", 0.1935, 0.0574, 0.6871]], "relaxed_in": "r²SCAN+U (U = 1 eV on Cr)", "starting_structure": "a calculated one from the Alexandria database"}, "values": {"filled_shells": {"Cr 3d": {"electrons_per_atom": 3.8, "centre_eV": -2.04, "lower_mark_eV": -5.4, "upper_mark_eV": -0.1}, "F 2p": {"electrons_per_atom": 5.6, "centre_eV": -3.71, "lower_mark_eV": -5.5, "upper_mark_eV": -2.1}}, "shares_within_0.3_eV_of_the_valence_band_top_percent": {"Cr 3d": 68, "F 2p": 29, "the rest": 3}, "shares_within_0.3_eV_of_the_conduction_band_bottom_percent": {"Cr 3d": 83, "F 2p": 8, "the rest": 10}, "shares_of_the_highest_filled_state_percent": {"Cr 3d": 64, "F 2p": 34, "the rest": 2}, "shares_of_the_lowest_empty_state_percent": {"Cr 3d": 84, "F 2p": 5, "the rest": 11}}, "ground_state": {"method": "r²SCAN+U", "program": "our DFT code", "energy_above_hull_meV_per_atom": 5, "magnetic_order": "antiferromagnetic"}, "notes_on_the_results": {"notes": ["The remaining notes are on the crystal's structure and ground state.", "The crystal lies 5 meV per atom above another structure of this formula, a measured one (COD 2102652) in space group R-3c."]}, "run_times": {"this_property": ["Our DFT code, r²SCAN+U single point with density of states (16 atoms, 100 k-points, 968-point k-mesh for the density of states, spin-polarised): 46 s on 16 vCPUs (AMD EPYC)."]}}